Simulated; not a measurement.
{"formula": "Y6FeAl2", "space_group": "P-62m", "property": "magnetocrystalline anisotropy and orbital moments", "method": {"name": "r²SCAN with spin–orbit coupling, in the projected form, by second variation, summed by tetrahedra", "program": "dft", "known_error": "On 20 ferromagnetic metals in our tests, given their measured structures and orders, it had the measured easy direction for 16 and the anisotropy constant within a factor of two for 10, but another order can reverse its sign. r²SCAN has no unique form for spins that can tilt. On 60 random magnets with small cells, in the DFT code but with smearing, older PAW data and coarser k-meshes, the spin–orbit part in its multicollinear form, which we trust less, differed from the projected form's by a median of 21%, and had the other sign for 6. In the projected form, second variation came within 10% of self-consistent runs for 56 of the 58 of those that had both."}, "notes": ["The anisotropy is for 0 K, and includes the dipolar energy. We haven't tested the orbital moments against measurements.", "An element's sites are numbered as they come in the structure.", "The remaining notes are on the crystal's structure and ground state.", "r²SCAN puts the magnetic metals Cr, Fe and Co too low in energy beside many of their compounds, so one that has been made can seem unstable, most of all where that element is among its competing phases.", "r²SCAN can give a metal moments that are too large, or that the real one lacks, and can choose the wrong order."], "values": {"anisotropy_constant_MJ_per_m3": -0.11, "anisotropy_energy_meV_per_magnetic_atom": -0.16, "easy_plane_at_right_angles_to": "c", "direction_is_clear_of_the_k_point_error": true, "spin_magnetisation_T": 0.06, "orbital_moments_μB": {"spins along c": {"Y1": -0.009, "Y2": -0.008, "Fe": 0.042}, "spins along a": {"Y1": -0.006, "Y2": -0.007, "Fe": 0.054}}}, "structure": {"cell": {"a": 8.458, "c": 3.916}, "sites": [["Y", "3f", 0.4065, 0, 0], ["Y", "3g", 0.7567, 0, 0.5], ["Fe", "1a", 0, 0, 0], ["Al", "2d", "1/3", "2/3", 0.5]], "relaxed_in": "r²SCAN", "starting_structure": "a calculated one from the Alexandria database"}, "ground_state": {"method": "r²SCAN", "program": "dft", "energy_above_hull_meV_per_atom": 59, "magnetic_order": "ferrimagnetic"}, "notes_on_the_results": {"notes": ["Spin–orbit coupling is added to the collinear state by second variation. In r²SCAN the spin moments within atomic spheres are Y1 0.26, Y2 0.24, Fe −2.60, Al −0.05 μB.", "The spins lie in the plane at right angles to c. Along c they cost 0.159 meV per magnetic atom more, so K = −0.105 MJ/m³, to within about 0.007 from the k-points and how they are summed.", "In meV per magnetic atom, the energy along a less that along c is made of −0.161 from spin–orbit coupling in second variation with smearing, −0.002 from removing the smearing and +0.003 from the dipolar fields between the atoms (without a sample's shape). Half the change in each element's spin–orbit energy is Y +0.073, Fe −0.233, Al +0.001. That splits what two elements cause together equally between them, and would add up to the first part if second order were exact.", "Orbital moments are means over a site's atoms, projected on orthogonalised (Löwdin) atomic orbitals, in second variation, and positive where parallel to the atom's spin.", "The anisotropy field 2|K|/M would be 4.3 T, but no field, magnetic hardness or energy product is given as a value where μ₀M is under 0.2 T.", "The dipolar part is summed over the spin density of the run without spin–orbit coupling. It leaves out each atom's field on itself, taking an atom to be all the points that lie nearest to it. With touching spheres as the atoms, it would be −0.005 meV per magnetic atom, in place of +0.003.", "In its projected form, r²SCAN sees the spin density only along the direction that is being tested, so a tilt of the spins away from that direction has no exchange field.", "The finest k-mesh has 2,000 points. The directions' energies are summed on it by tetrahedra, which have no smearing but converge more slowly with the k-mesh. The density, the spin and orbital moments and the elements' shares have a Gaussian smearing of 0.1 eV. The PAW data and the cutoff, of 561 eV, are the defaults of the DFT code."]}, "run_times": {"this_property": ["r²SCAN single point (9 atoms, 250 k-points, spin-polarised): 95 s on 4 vCPUs (Intel Xeon).", "NumPy and SciPy, dipolar sum over the spin density: 14 s on 4 vCPUs (Intel Xeon).", "r²SCAN single point with force-theorem magnetic anisotropy, continued from the converged state (9 atoms, 250 k-points, 2,000-point k-mesh for the non-self-consistent bands, spin-polarised): 8.8 min on 4 vCPUs (Intel Xeon).", "Together these used 42 vCPU-minutes."]}}